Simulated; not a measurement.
{"formula": "TlPb2SbO6", "space_group": "C2/c", "property": "orbital make-up of the electronic states", "method": {"name": "r²SCAN, with Löwdin's projections of the states", "program": "our DFT code", "known_error": "In our tests on 61 crystals, our DFT code and VASP agreed within 0.05 eV on a centre and 1 point on a share nine times in ten, but another choice of orbitals often changes a share by 10 to 60% of itself, and typically moves a centre by 0.1 eV, or by 0.3 for an early metal's d and 0.7 for a metal's p."}, "notes": ["Our DFT code projects the states on free atoms' orbitals, made orthogonal by Löwdin's method, and our own script averages over energy, so counts and shares are approximate.", "A shell's centre is the mean energy of the middle 80% of its filled states, over all its element's atoms, and its marks are the means around their 10% and 90% points. Its count includes its share of the bonds, so a formally empty shell has one too.", "What a shell has below the lowest energy that is counted, as in the 2s bands of N, O and F, is left out, so its count can be short.", "Energies are from the valence-band top, and states are counted down to −12 eV, or −17 for Tl 6s, Pb 6s and Sb 5s. A shell may have gaps between its marks, so its centre is a mean and needn't be a level. Weight in a distant band can pull a mark far out, and the centre too.", "The shares of the highest filled and the lowest empty state are means over any states that are degenerate with them. Those within 0.3 eV can differ, since a flatter band nearby can outweigh that state.", "The rest of the states lies in shells that aren't named, such as most elements' outer s, or in no orbital, as between the atoms.", "These states are calculated without spin–orbit coupling, which would split Pb 6p, Sb 5p and Tl 6p.", "The remaining notes are on the crystal's structure and ground state.", "The gap in r²SCAN is typically 20 to 30% too narrow, by our tests."], "values": {"filled_shells": {"Tl 6s": {"electrons_per_atom": 0.8, "centre_eV": -5.88, "lower_mark_eV": -8.1, "upper_mark_eV": -2.6}, "Tl 6p": {"electrons_per_atom": 0.8, "centre_eV": -4.25, "lower_mark_eV": -7.3, "upper_mark_eV": -1.8}, "Pb 6s": {"electrons_per_atom": 1.8, "centre_eV": -5.34, "lower_mark_eV": -7.2, "upper_mark_eV": -0.3}, "Pb 6p": {"electrons_per_atom": 0.9, "centre_eV": -2.86, "lower_mark_eV": -4.9, "upper_mark_eV": -1.1}, "Sb 5s": {"electrons_per_atom": 0.7, "centre_eV": -8.02, "lower_mark_eV": -10.0, "upper_mark_eV": -5.5}, "Sb 5p": {"electrons_per_atom": 1.1, "centre_eV": -4.74, "lower_mark_eV": -7.0, "upper_mark_eV": -2.9}, "O 2p": {"electrons_per_atom": 5.0, "centre_eV": -2.46, "lower_mark_eV": -6.1, "upper_mark_eV": -0.7}}, "shares_within_0.3_eV_of_the_valence_band_top_percent": {"O 2p": 73, "Pb 6s": 21, "Pb 6p": 3, "the rest": 2}, "shares_within_0.3_eV_of_the_conduction_band_bottom_percent": {"O 2p": 39, "Tl 6s": 31, "Sb 5s": 11, "Pb 6s": 5, "Pb 6p": 3, "Sb 5p": 1, "the rest": 9}, "shares_of_the_highest_filled_state_percent": {"O 2p": 73, "Pb 6s": 23, "Pb 6p": 2, "the rest": 2}, "shares_of_the_lowest_empty_state_percent": {"O 2p": 46, "Tl 6s": 26, "Sb 5s": 12, "Pb 6s": 6, "Pb 6p": 3, "the rest": 7}}, "structure": {"cell": {"a": 10.149, "b": 5.796, "c": 10.214, "beta": 107.19}, "sites": [["Tl", "4e", 0, 0.2535, 0.25], ["Pb", "8f", 0.1304, 0.228, 0.6232], ["Sb", "4c", 0.25, 0.25, 0], ["O", "8f", 0.0945, 0.192, 0.0801], ["O", "8f", 0.154, 0.0468, 0.8453], ["O", "8f", 0.1649, 0.4653, 0.3956]], "relaxed_in": "r²SCAN", "starting_structure": "a calculated one from the Open Quantum Materials Database"}, "ground_state": {"method": "r²SCAN", "program": "our DFT code", "energy_above_hull_meV_per_atom": 58, "magnetic_order": "none"}, "run_times": {"this_property": ["Our DFT code, r²SCAN single point with density of states (20 atoms, 75 k-points, 864-point k-mesh for the density of states): 34 s on 16 vCPUs (AMD EPYC)."]}}